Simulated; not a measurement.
{"formula": "RbCu2CrS4", "space_group": "Ama2", "property": "Bader charges", "method": {"name": "r²SCAN, with Bader's analysis of the density", "program": "our DFT code", "known_error": "In our tests on over 100 crystals, our DFT code's and VASP's mean charges of an element differed by 0.01 e in the median, and by about 0.3 e at most, in perchlorates, where our DFT code's match a calculation with all the electrons."}, "notes": ["Sites are numbered by element in the order of the structure's list, and are given only where an element's atoms differ by 0.05 e or more.", "A Bader charge is not an oxidation state: in a salt it's usually smaller, and in an alloy it also counts how the atoms share the space.", "Our own script averages the atoms' charges, and gives any maximum of the density on a bond between two like atoms of a non-metal or metalloid to those atoms.", "Electrons between the atoms, as in an electride, count as an atom's unless the density has a maximum there.", "The remaining notes are on the crystal's structure and ground state.", "Without a U, r²SCAN can turn an insulating sulfide or selenide with moments into a metal, as r²SCAN did GaV₄S₈ in our tests, though most such metals had no gap in HSE06 either.", "r²SCAN can give a metal moments that are too large, or that the real one lacks, and can choose the wrong order."], "structure": {"cell": {"a": 7.355, "b": 18.321, "c": 5.411}, "sites": [["Rb", "4b", 0.25, 0.1832, 0], ["Cu", "4a", 0, 0, 0.2688], ["Cu", "4b", 0.25, 0.3958, 0.2472], ["Cr", "4b", 0.25, 0.3914, 0.7475], ["S", "4b", 0.25, 0.2987, 0.5084], ["S", "4b", 0.25, 0.491, 0.5194], ["S", "8c", 0.0106, 0.3934, 0.9811]], "relaxed_in": "r²SCAN", "starting_structure": "a calculated one from the Open Quantum Materials Database"}, "values": {"mean_charges_e": {"Rb": 0.86, "Cu": 0.56, "Cr": 1.29, "S": -0.82}, "charges_of_unlike_sites_e": {"S1": -0.88, "S2": -0.79, "S3": -0.8}, "mean_basin_volumes_Å3": {"Rb": 28.6, "Cu": 13.2, "Cr": 9.8, "S": 29.4}}, "ground_state": {"method": "r²SCAN", "program": "our DFT code", "energy_above_hull_meV_per_atom": 31, "magnetic_order": "ferromagnetic"}, "run_times": {"this_property": ["Our DFT code, r²SCAN single point with Bader charges (16 atoms, 320 k-points, spin-polarised): 1.9 min on 16 vCPUs (AMD EPYC)."]}}